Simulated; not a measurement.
{"formula": "BaMn2O3", "space_group": "Immm", "property": "orbital make-up of the electronic states", "method": {"name": "r²SCAN+U (U = 1.7 eV on Mn), with Löwdin's projections of the states", "program": "our DFT code", "known_error": "In our tests on eleven compounds of Cr to Ni, VASP's U, which acts on other orbitals than our DFT code's, gave the d states 1 to 9 points more of the valence edge, in one made the lowest empty state another band's, and moved the d states' centre up by up to 0.4 eV and the anion's p down by up to 0.6 in the five where those were compared, while another choice of orbitals often changes a share by 10 to 60% of itself."}, "notes": ["Our DFT code projects the states on free atoms' orbitals, made orthogonal by Löwdin's method, and our own script averages over energy, so counts and shares are approximate.", "A shell's centre is the mean energy of the middle 80% of its filled states, over all its element's atoms, and its marks are the means around their 10% and 90% points. Its count includes its share of the bonds, so a formally empty shell has one too.", "What a shell has below the lowest energy that is counted, as in the 2s bands of N, O and F, is left out, so its count can be short.", "Energies are from the valence-band top, and states are counted down to −12 eV, or −17 for Ba 5p. A shell may have gaps between its marks, so its centre is a mean and needn't be a level. Weight in a distant band can pull a mark far out, and the centre too.", "The U lowers the filled states of the shell that it acts on and raises the empty ones, so these figures depend on its size.", "The shares of the highest filled and the lowest empty state are means over any states that are degenerate with them. Those within 0.3 eV can differ, since a flatter band nearby can outweigh that state.", "The empty d shell of Ba is projected on for the shares, and not for the counts.", "The d shell of Ba is wide enough to take in part of the neighbours' states, so its weight in the filled states can be too high.", "These states are calculated without spin–orbit coupling, which would split Ba 5p.", "The remaining notes are on the crystal's structure and ground state.", "In our tests on oxides of divalent Mn or Ni, the gap in r²SCAN with a U was mostly too narrow, by up to 1.8 eV.", "r²SCAN+U can choose the wrong magnetic order, or give one to a crystal that really has none."], "caution": "Some of these results are doubtful; see the notes after them.", "structure": {"cell": {"a": 3.546, "b": 4.381, "c": 10.973}, "sites": [["Ba", "2a", 0, 0, 0], ["Mn", "4i", 0, 0, 0.312], ["O", "2c", 0.5, 0.5, 0], ["O", "4j", 0.5, 0, 0.2043]], "relaxed_in": "r²SCAN+U (U = 1.7 eV on Mn)", "starting_structure": "a measured one from the Crystallography Open Database"}, "values": {"filled_shells": {"Ba 5p": {"electrons_per_atom": 5.9, "centre_eV": -12.38, "lower_mark_eV": -12.7, "upper_mark_eV": -11.3}, "Mn 3d": {"electrons_per_atom": 5.2, "centre_eV": -2.81, "lower_mark_eV": -4.9, "upper_mark_eV": -0.7}, "O 2p": {"electrons_per_atom": 5.3, "centre_eV": -3.35, "lower_mark_eV": -5.1, "upper_mark_eV": -1.1}}, "shares_within_0.3_eV_of_the_valence_band_top_percent": {"Mn 3d": 50, "O 2p": 46, "Ba 5d": 1, "the rest": 3}, "shares_within_0.3_eV_of_the_conduction_band_bottom_percent": {"Ba 5d": 32, "O 2p": 9, "Mn 3d": 1, "the rest": 58}, "shares_of_the_highest_filled_state_percent": {"O 2p": 52, "Mn 3d": 45, "Ba 5d": 1, "the rest": 2}, "shares_of_the_lowest_empty_state_percent": {"Ba 5d": 27, "O 2p": 6, "the rest": 66}}, "ground_state": {"method": "r²SCAN+U", "program": "our DFT code", "energy_above_hull_meV_per_atom": 0, "magnetic_order": "antiferromagnetic"}, "notes_on_the_results": {"notes": ["The highest energy at which Ba 5p holds most of the states is −11.64 eV, and the next band begins 5.70 eV above that.", "The rest of the states lies in shells that aren't named, such as most elements' outer s, or in no orbital, as between the atoms. At the conduction-band bottom it is so large that the named shells are a poor description. Most metals' empty p shells aren't projected on, so their neighbours' counts and shares take in part of that weight.", "The remaining notes are on the crystal's structure and ground state.", "In its magnetic order, a distortion strains the crystal by up to 0.4%, which is averaged out in the structure that is given."]}, "run_times": {"this_property": ["Our DFT code, r²SCAN+U single point with density of states, 2 runs (12 atoms, 5×5×5 k-mesh, 1,210-point k-mesh for the density of states, spin-polarised): 41 to 63 s each on 16 vCPUs (AMD EPYC).", "Of these, the runs added for the analysis of the shells (methods run: r²SCAN+U) used 17 vCPU-minutes.", "Of these, the runs added for the analysis of the band edges (methods run: r²SCAN+U) used 11 vCPU-minutes.", "A calculation may also rest on runs that weren't added for it."]}}